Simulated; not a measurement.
{"formula": "CeWO5", "space_group": "C2/c", "property": "electric field gradients and quadrupole couplings", "method": {"name": "r²SCAN", "program": "dft", "known_error": "In our tests on 74 crystals, 83 quadrupole couplings of various elements lay typically 10% from the measured ones, and within 25% four times in five, though small ones can be far off."}, "notes": ["The gradients are for atoms at rest. Vzz is the tensor's principal value of largest size. A coupling is the size of eQVzz/h, for the isotope's tabulated quadrupole moment Q (Stone, IAEA, INDC(NDS)-0833, 2021). A site's number counts its element's sites in the structure's order.", "Spin–orbit coupling is left out, which can move the gradients at and beside Ce and W. In our tests it moved some heavy elements' by next to nothing, and Bi's in Bi₂Se₃ by over half.", "We haven't compared a gradient at W with measurement, so the known error doesn't cover it.", "The remaining notes are on the crystal's structure and ground state.", "The gap in r²SCAN is typically 20 to 30% too narrow, by our tests."], "structure": {"cell": {"a": 8.891, "b": 6.465, "c": 7.587, "beta": 115.34}, "sites": [["Ce", "4e", 0, 0.4542, 0.25], ["W", "4a", 0, 0, 0], ["O", "4e", 0, 0.0645, 0.25], ["O", "8f", 0.0097, 0.2911, 0.969], ["O", "8f", 0.2336, 0.0161, 0.6196]], "relaxed_in": "r²SCAN", "starting_structure": "a calculated one from the Alexandria database"}, "values": {"sites": {"Ce": {"Vzz_1e21_V_per_m2": -15.3, "asymmetry": 0.7}, "W": {"Vzz_1e21_V_per_m2": 28.3, "asymmetry": 0.54}, "O1": {"Vzz_1e21_V_per_m2": -4.63, "asymmetry": 0.71, "Vzz_axis": "at 90° to its shortest bond (to W)", "isotope": "17O", "quadrupole_coupling_size_MHz": 2.87, "highest_NQR_line_MHz": 0.796}, "O2": {"Vzz_1e21_V_per_m2": -3.3, "asymmetry": 0.63, "Vzz_axis": "at 87° to its shortest bond (to W)", "isotope": "17O", "quadrupole_coupling_size_MHz": 2.04, "highest_NQR_line_MHz": 0.575}, "O3": {"Vzz_1e21_V_per_m2": -1.62, "asymmetry": 0.51, "Vzz_axis": "at 87° to its shortest bond (to W)", "isotope": "17O", "quadrupole_coupling_size_MHz": 1.0, "highest_NQR_line_MHz": 0.288}}}, "ground_state": {"method": "r²SCAN", "program": "dft", "energy_above_hull_meV_per_atom": 66, "magnetic_order": "none"}, "notes_on_the_results": {"notes": ["By Löwdin's projections, O1's p orbital along the axis of Vzz holds 1.71 electrons, and the two across it 1.61 each on average; O2's p orbital along the axis of Vzz holds 1.68 electrons, and the two across it 1.59 each on average; O3's p orbital along the axis of Vzz holds 1.64 electrons, and the two across it 1.58 each on average. These counts move charge from anions to cations, so they compare only between sites with like neighbours, and to about 0.03 electron. In our tests an imbalance of under 0.2 electron followed the gradient poorly."]}, "run_times": {"this_property": ["r²SCAN single point with electric field gradients (14 atoms, 245 k-points): 18 s on 16 vCPUs (Intel Xeon).", "r²SCAN single point (14 atoms, 245 k-points): 18 s on 16 vCPUs (Intel Xeon).", "Together these used 9.6 vCPU-minutes."]}}